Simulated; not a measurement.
{"formula": "Mn2Al4Si5O18", "space_group": "Cccm", "property": "orbital make-up of the electronic states", "method": {"name": "r²SCAN+U (U = 1.7 eV on Mn), with Löwdin's projections of the states", "program": "our DFT code", "known_error": "In our tests on eleven compounds of Cr to Ni, VASP's U, which acts on other orbitals than our DFT code's, gave the d states 1 to 9 points more of the valence edge, in one made the lowest empty state another band's, and moved the d states' centre up by up to 0.4 eV and the anion's p down by up to 0.6 in the five where those were compared, while another choice of orbitals often changes a share by 10 to 60% of itself."}, "notes": ["Our DFT code projects the states on free atoms' orbitals, made orthogonal by Löwdin's method, and our own script averages over energy, so counts and shares are approximate.", "A shell's centre is the mean energy of the middle 80% of its filled states, over all its element's atoms, and its marks are the means around their 10% and 90% points. Its count includes its share of the bonds, so a formally empty shell has one too.", "What a shell has below the lowest energy that is counted, as in the 2s bands of N, O and F, is left out, so its count can be short.", "Energies are from the valence-band top, and states are counted down to −12 eV. A shell may have gaps between its marks, so its centre is a mean and needn't be a level. Weight in a distant band can pull a mark far out, and the centre too.", "The U lowers the filled states of the shell that it acts on and raises the empty ones, so these figures depend on its size.", "The shares of the highest filled and the lowest empty state are means over any states that are degenerate with them. Those within 0.3 eV can differ, since a flatter band nearby can outweigh that state.", "The remaining notes are on the crystal's structure and ground state.", "In our tests on oxides of divalent Mn or Ni, the gap in r²SCAN with a U was mostly too narrow, by up to 1.8 eV.", "r²SCAN+U can choose the wrong magnetic order, or give one to a crystal that really has none."], "caution": "Some of these results are doubtful; see the notes after them.", "values": {"filled_shells": {"Mn 3d": {"electrons_per_atom": 5.2, "centre_eV": -1.94, "lower_mark_eV": -4.6, "upper_mark_eV": -0.1}, "Al 3p": {"electrons_per_atom": 0.7, "centre_eV": -4.71, "lower_mark_eV": -6.9, "upper_mark_eV": -2.3}, "Si 3p": {"electrons_per_atom": 0.9, "centre_eV": -5.3, "lower_mark_eV": -7.2, "upper_mark_eV": -2.7}, "O 2p": {"electrons_per_atom": 5.2, "centre_eV": -3.7, "lower_mark_eV": -6.9, "upper_mark_eV": -1.6}}, "shares_within_0.3_eV_of_the_valence_band_top_percent": {"Mn 3d": 56, "O 2p": 39, "Si 3p": 1, "the rest": 4}, "shares_within_0.3_eV_of_the_conduction_band_bottom_percent": {"Mn 3d": 11, "Al 3p": 4, "O 2p": 2, "Si 3p": 2, "the rest": 81}, "shares_of_the_highest_filled_state_percent": {"Mn 3d": 53, "O 2p": 42, "Si 3p": 1, "the rest": 4}, "shares_of_the_lowest_empty_state_percent": {"Mn 3d": 7, "O 2p": 1, "the rest": 91}}, "structure": {"cell": {"a": 9.895, "b": 17.45, "c": 9.308}, "sites": [["Mn", "8h", 0, 0.1628, 0.25], ["Al", "8k", 0.25, 0.25, 0.25], ["Al", "8l", 0.1941, 0.9523, 0], ["Si", "4a", 0, 0, 0.25], ["Si", "8l", 0.0815, 0.6884, 0], ["Si", "8l", 0.2314, 0.365, 0], ["O", "8l", 0.0744, 0.3385, 0], ["O", "8l", 0.1864, 0.6192, 0], ["O", "8l", 0.2482, 0.455, 0], ["O", "16m", 0.0862, 0.0594, 0.3491], ["O", "16m", 0.106, 0.2574, 0.3586], ["O", "16m", 0.1973, 0.1736, 0.1417]], "relaxed_in": "r²SCAN+U (U = 1.7 eV on Mn)", "starting_structure": "a measured one from the Crystallography Open Database"}, "ground_state": {"method": "r²SCAN+U", "program": "our DFT code", "energy_above_hull_meV_per_atom": 11, "magnetic_order": "antiferromagnetic", "kind_of_order_is_decided_in_this_method": false}, "notes_on_the_results": {"notes": ["The rest of the states lies in shells that aren't named, such as most elements' outer s, or in no orbital, as between the atoms. At the conduction-band bottom it is so large that the named shells are a poor description. Most metals' empty p shells aren't projected on, so their neighbours' counts and shares take in part of that weight.", "The remaining notes are on the crystal's structure and ground state.", "Its volume ends 5% larger than in the measured structure from which it began, which is beyond the usual error.", "The magnetic order is undecided, since the lowest states are too close to rank with confidence.", "The gap depends on the order: in r²SCAN+U and on the same k-points, another state, with a net moment of 5.0 μB per formula unit, has a gap that is 0.11 eV narrower."]}, "run_times": {"this_property": ["Our DFT code, r²SCAN+U single point with density of states (58 atoms, 3×3×3 k-mesh, 294-point k-mesh for the density of states, spin-polarised): 12 min on 16 vCPUs (AMD EPYC)."]}}